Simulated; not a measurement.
{"series": "Ions by the loss of O from Co(O)X2, in the gas", "what_changes": "the ligand X", "about": "These values are gathered from the members' own records, and the series may have further members that aren't given here. A pair of members is compared in the methods that have both. The methods disagree on it if two put it in opposite orders, each by more than any stated margin, and it's otherwise too close to tell if one is within that margin. Signs are counted likewise. A percentage is null where the mean size is within the margin. Agreement between methods doesn't show that they're right.", "quantities": [{"quantity": "the threshold at 0 K of dissociative attachment, with the electron on what is lost, in eV", "methods_and_checks": ["A threshold is the least energy that an electron has to bring for the parts at rest, with no barrier or resonance calculated, and a negative one means that the step gives out energy. Single points in PySCF, in a triple-zeta basis with diffuse functions (quadruple zeta for CCSD(T)), on ωB97X-D3(BJ) structures, with a shared spin–orbit shift and, unless the value is vertical, zero-point energy. A member may never have been made. Each ion has the lowest form that any start reached. Other isomers weren't searched for, and may lie lower. Thresholds of attachment aren't checked against measurements."], "members": [{"member": "e⁻ + Co(O)H2 → CoH2 + O⁻ (X = H)", "note": "ωB97M-V is 0.74 eV from CCSD(T) for this value, so the main value is unsure. CCSD(T) is unsure, since its triples move it by 1.06 eV for this value. Its own record has more doubts.", "ωB97M-V": 1.21, "PBE0-D3(BJ)": 1.39, "r²SCAN-D4": 2.51, "B2GP-PLYP-D3(BJ)": 0.54, "CCSD(T)": 1.95}, {"member": "e⁻ + CoOF2 → CoF2 + O⁻ (X = F)", "note": "ωB97M-V is 0.71 eV from CCSD(T) for this value, so the main value is unsure. CCSD(T) is unsure, since its triples move it by 0.98 eV for this value.", "ωB97M-V": -0.06, "PBE0-D3(BJ)": 0.31, "r²SCAN-D4": 1.53, "B2GP-PLYP-D3(BJ)": 1.04, "CCSD(T)": 0.65}, {"member": "e⁻ + CoOCl2 → CoCl2 + O⁻ (X = Cl)", "note": "ωB97M-V is 0.79 eV from CCSD(T) for this value, so the main value is unsure. CCSD(T) is unsure, since its triples move it by 0.95 eV for this value.", "ωB97M-V": -0.18, "PBE0-D3(BJ)": 0.3, "r²SCAN-D4": 1.39, "B2GP-PLYP-D3(BJ)": -0.34, "CCSD(T)": 0.61}, {"member": "e⁻ + CoOBr2 → CoBr2 + O⁻ (X = Br)", "note": "ωB97M-V is 0.81 eV from CCSD(T) for this value, so the main value is unsure. CCSD(T) is unsure, since its triples move it by 0.96 eV for this value.", "ωB97M-V": -0.1, "PBE0-D3(BJ)": 0.39, "r²SCAN-D4": 1.48, "B2GP-PLYP-D3(BJ)": -0.23, "CCSD(T)": 0.71}, {"member": "e⁻ + CoOI2 → CoI2 + O⁻ (X = I)", "note": "The methods disagree on the spin of CoOI2: the quartet is lower in PBE0-D3(BJ) and r²SCAN-D4, by up to 0.56 eV. The relaxed CoOI2 is taken as the sextet in every method. ωB97M-V is 0.41 eV from CCSD(T) for this value, so the main value is unsure. Its own record has more doubts.", "ωB97M-V": 0.15, "PBE0-D3(BJ)": 0.51, "r²SCAN-D4": 1.03, "B2GP-PLYP-D3(BJ)": 0.76, "CCSD(T)": 0.56}, {"member": "e⁻ + CoO(OH)2 → Co(OH)2 + O⁻ (X = OH, hydroxo)", "note": "ωB97M-V is 0.76 eV from CCSD(T) for this value, so the main value is unsure. CCSD(T) is unsure, since its triples move it by 0.95 eV for this value.", "ωB97M-V": 0.45, "PBE0-D3(BJ)": 0.91, "r²SCAN-D4": 1.98, "B2GP-PLYP-D3(BJ)": 0.23, "CCSD(T)": 1.22}], "agreement": {"margin": 0.05, "all methods": {"on_each_member's_sign": {"agree": 3, "disagree": 3}, "on_each_pair's_order": {"agree": 6, "disagree": 8, "too_close_to_tell": 1}}, "PBE0-D3(BJ) against ωB97M-V": {"on_each_member's_sign": {"agree": 3, "disagree": 3}, "on_each_pair's_order": {"agree": 13, "disagree": 0, "too_close_to_tell": 2}, "mean_difference": 0.39, "mean_absolute_difference_as_percent_of_the_mean_size": 108.8, "mean_absolute_difference_in_changes_between_members_as_percent_of_their_mean_size": 22.7}, "r²SCAN-D4 against ωB97M-V": {"on_each_member's_sign": {"agree": 3, "disagree": 3}, "on_each_pair's_order": {"agree": 11, "disagree": 3, "too_close_to_tell": 1}, "mean_difference": 1.41, "mean_absolute_difference_as_percent_of_the_mean_size": 393.0, "mean_absolute_difference_in_changes_between_members_as_percent_of_their_mean_size": 50.3}, "B2GP-PLYP-D3(BJ) against ωB97M-V": {"on_each_member's_sign": {"agree": 5, "disagree": 1}, "on_each_pair's_order": {"agree": 9, "disagree": 5, "too_close_to_tell": 1}, "mean_difference": 0.0883, "mean_absolute_difference_as_percent_of_the_mean_size": 134.4, "mean_absolute_difference_in_changes_between_members_as_percent_of_their_mean_size": 129.1}, "CCSD(T) against ωB97M-V": {"on_each_member's_sign": {"agree": 3, "disagree": 3}, "on_each_pair's_order": {"agree": 10, "disagree": 2, "too_close_to_tell": 3}, "mean_difference": 0.705, "mean_absolute_difference_as_percent_of_the_mean_size": 196.7, "mean_absolute_difference_in_changes_between_members_as_percent_of_their_mean_size": 25.8}}}, {"quantity": "the threshold at 0 K of dissociative ionisation, in eV", "methods_and_checks": ["A threshold is the least energy that an electron has to bring for the parts at rest, with no barrier or resonance calculated, and a negative one means that the step gives out energy. Single points in PySCF, in a triple-zeta basis with diffuse functions (quadruple zeta for CCSD(T)), on ωB97X-D3(BJ) structures, with a shared spin–orbit shift and, unless the value is vertical, zero-point energy. A member may never have been made. Each ion has the lowest form that any start reached. Other isomers weren't searched for, and may lie lower. The check that follows covers only the members that are marked as within it. On 16 measured thresholds of dissociative ionisation (of halomethanes, three hydrides and three carbonyls), ωB97M-V is off by a mean of 0.25 eV (2.1%), which passes the limit of 3% that was set beforehand, as do its trends."], "members": [{"member": "e⁻ + Co(O)H2 → CoH2⁺ (rearranged) + O + 2 e⁻ (X = H)", "note": "CoH2⁺ has 1 new H–H contact at a bonding distance (0.79 Å). So this value isn't comparable with an intact ion's. ωB97M-V is 0.81 eV from CCSD(T) for this value, so the main value is unsure. CCSD(T) is unsure, since its triples move it by 1.18 eV for this value. Its own record has more doubts.", "ωB97M-V": 10.01, "PBE0-D3(BJ)": 10.18, "r²SCAN-D4": 11.54, "B2GP-PLYP-D3(BJ)": 8.99, "CCSD(T)": 10.81}, {"member": "e⁻ + CoOF2 → CoF2⁺ + O + 2 e⁻ (X = F)", "note": "ωB97M-V is 0.54 eV from CCSD(T) for this value, so the main value is unsure. CCSD(T) is unsure, since its triples move it by 0.85 eV for this value.", "ωB97M-V": 12.66, "PBE0-D3(BJ)": 12.7, "r²SCAN-D4": 13.55, "B2GP-PLYP-D3(BJ)": 13.75, "CCSD(T)": 13.2}, {"member": "e⁻ + CoOCl2 → CoCl2⁺ + O + 2 e⁻ (X = Cl)", "note": "ωB97M-V is 0.50 eV from CCSD(T) for this value, so the main value is unsure. CCSD(T) is unsure, since its triples move it by 0.71 eV for this value.", "ωB97M-V": 12.11, "PBE0-D3(BJ)": 12.06, "r²SCAN-D4": 12.84, "B2GP-PLYP-D3(BJ)": 11.66, "CCSD(T)": 12.62}, {"member": "e⁻ + CoOBr2 → CoBr2⁺ + O + 2 e⁻ (X = Br)", "note": "ωB97M-V is 0.45 eV from CCSD(T) for this value, so the main value is unsure. CCSD(T) is unsure, since its triples move it by 0.67 eV for this value. Its own record has more doubts.", "ωB97M-V": 11.82, "PBE0-D3(BJ)": 11.72, "r²SCAN-D4": 12.5, "B2GP-PLYP-D3(BJ)": 11.19, "CCSD(T)": 12.28}, {"member": "e⁻ + CoOI2 → CoI2⁺ + O + 2 e⁻ (X = I)", "note": "The methods disagree on the spin of CoOI2: the quartet is lower in PBE0-D3(BJ) and r²SCAN-D4, by up to 0.56 eV. The relaxed CoOI2 is taken as the sextet in every method. The methods disagree on the spin of CoI2⁺: the triplet is lower in ωB97M-V, by up to 0.15 eV. The relaxed CoI2⁺ is taken as the quintet in every method. Its own record has more doubts.", "ωB97M-V": 11.31, "PBE0-D3(BJ)": 11.13, "r²SCAN-D4": 11.34, "B2GP-PLYP-D3(BJ)": 11.13, "CCSD(T)": 11.4}, {"member": "e⁻ + CoO(OH)2 → Co(OH)2⁺ + O + 2 e⁻ (X = OH, hydroxo)", "note": "ωB97M-V is 0.58 eV from CCSD(T) for this value, so the main value is unsure. CCSD(T) is unsure, since its triples move it by 0.91 eV for this value.", "ωB97M-V": 11.42, "PBE0-D3(BJ)": 11.46, "r²SCAN-D4": 12.34, "B2GP-PLYP-D3(BJ)": 11.03, "CCSD(T)": 12.0}], "agreement": {"margin": 0.05, "all methods": {"on_each_member's_sign": {"agree": 6, "disagree": 0}, "on_each_pair's_order": {"agree": 13, "disagree": 2}}, "PBE0-D3(BJ) against ωB97M-V": {"on_each_member's_sign": {"agree": 6, "disagree": 0}, "on_each_pair's_order": {"agree": 15, "disagree": 0}, "mean_difference": -0.0133, "mean_absolute_difference_as_percent_of_the_mean_size": 0.8, "mean_absolute_difference_in_changes_between_members_as_percent_of_their_mean_size": 14.1}, "r²SCAN-D4 against ωB97M-V": {"on_each_member's_sign": {"agree": 6, "disagree": 0}, "on_each_pair's_order": {"agree": 14, "disagree": 1}, "mean_difference": 0.797, "mean_absolute_difference_as_percent_of_the_mean_size": 6.9, "mean_absolute_difference_in_changes_between_members_as_percent_of_their_mean_size": 52.2}, "B2GP-PLYP-D3(BJ) against ωB97M-V": {"on_each_member's_sign": {"agree": 6, "disagree": 0}, "on_each_pair's_order": {"agree": 14, "disagree": 1}, "mean_difference": -0.263, "mean_absolute_difference_as_percent_of_the_mean_size": 5.4, "mean_absolute_difference_in_changes_between_members_as_percent_of_their_mean_size": 74.5}, "CCSD(T) against ωB97M-V": {"on_each_member's_sign": {"agree": 6, "disagree": 0}, "on_each_pair's_order": {"agree": 15, "disagree": 0}, "mean_difference": 0.497, "mean_absolute_difference_as_percent_of_the_mean_size": 4.3, "mean_absolute_difference_in_changes_between_members_as_percent_of_their_mean_size": 24.5}}}, {"quantity": "the threshold at 0 K of dissociative attachment, with the electron on what remains, in eV", "methods_and_checks": ["A threshold is the least energy that an electron has to bring for the parts at rest, with no barrier or resonance calculated, and a negative one means that the step gives out energy. Single points in PySCF, in a triple-zeta basis with diffuse functions (quadruple zeta for CCSD(T)), on ωB97X-D3(BJ) structures, with a shared spin–orbit shift and, unless the value is vertical, zero-point energy. A member may never have been made. Each ion has the lowest form that any start reached. Other isomers weren't searched for, and may lie lower. Thresholds of attachment aren't checked against measurements."], "members": [{"member": "e⁻ + Co(O)H2 → CoH2⁻ + O (X = H)", "note": "ωB97M-V is 0.75 eV from CCSD(T) for this value, so the main value is unsure. CCSD(T) is unsure, since its triples move it by 0.83 eV for this value. Its own record has more doubts.", "ωB97M-V": 1.22, "PBE0-D3(BJ)": 1.39, "r²SCAN-D4": 2.34, "B2GP-PLYP-D3(BJ)": 0.34, "CCSD(T)": 1.97}, {"member": "e⁻ + CoOF2 → CoF2⁻ + O (X = F)", "note": "ωB97M-V is 0.69 eV from CCSD(T) for this value, so the main value is unsure. CCSD(T) is unsure, since its triples move it by 0.89 eV for this value. Its own record has more doubts.", "ωB97M-V": -0.53, "PBE0-D3(BJ)": -0.15, "r²SCAN-D4": 0.92, "B2GP-PLYP-D3(BJ)": 0.74, "CCSD(T)": 0.15}, {"member": "e⁻ + CoOCl2 → CoCl2⁻ + O (X = Cl)", "note": "ωB97M-V is 0.76 eV from CCSD(T) for this value, so the main value is unsure. CCSD(T) is unsure, since its triples move it by 0.88 eV for this value. Its own record has more doubts.", "ωB97M-V": -1.24, "PBE0-D3(BJ)": -0.76, "r²SCAN-D4": 0.36, "B2GP-PLYP-D3(BJ)": -1.66, "CCSD(T)": -0.48}, {"member": "e⁻ + CoOBr2 → CoBr2⁻ + O (X = Br)", "note": "ωB97M-V is 0.78 eV from CCSD(T) for this value, so the main value is unsure. CCSD(T) is unsure, since its triples move it by 0.89 eV for this value.", "ωB97M-V": -1.3, "PBE0-D3(BJ)": -0.78, "r²SCAN-D4": 0.36, "B2GP-PLYP-D3(BJ)": -1.76, "CCSD(T)": -0.52}, {"member": "e⁻ + CoOI2 → CoI2⁻ + O (X = I)", "note": "The methods disagree on the spin of CoOI2: the quartet is lower in PBE0-D3(BJ) and r²SCAN-D4, by up to 0.56 eV. The relaxed CoOI2 is taken as the sextet in every method. ωB97M-V is 0.44 eV from CCSD(T) for this value, so the main value is unsure. Its own record has more doubts.", "ωB97M-V": -1.3, "PBE0-D3(BJ)": -0.86, "r²SCAN-D4": -0.24, "B2GP-PLYP-D3(BJ)": -1.01, "CCSD(T)": -0.85}, {"member": "e⁻ + CoO(OH)2 → Co(OH)2⁻ + O (X = OH, hydroxo)", "note": "ωB97M-V is 0.66 eV from CCSD(T) for this value, so the main value is unsure. CCSD(T) is unsure, since its triples move it by 0.90 eV for this value. Its own record has more doubts.", "ωB97M-V": 0.64, "PBE0-D3(BJ)": 1.03, "r²SCAN-D4": 2.1, "B2GP-PLYP-D3(BJ)": 0.54, "CCSD(T)": 1.29}], "agreement": {"margin": 0.05, "all methods": {"on_each_member's_sign": {"agree": 3, "disagree": 3}, "on_each_pair's_order": {"agree": 9, "disagree": 5, "too_close_to_tell": 1}}, "PBE0-D3(BJ) against ωB97M-V": {"on_each_member's_sign": {"agree": 6, "disagree": 0}, "on_each_pair's_order": {"agree": 13, "disagree": 0, "too_close_to_tell": 2}, "mean_difference": 0.397, "mean_absolute_difference_as_percent_of_the_mean_size": 38.2, "mean_absolute_difference_in_changes_between_members_as_percent_of_their_mean_size": 11.0}, "r²SCAN-D4 against ωB97M-V": {"on_each_member's_sign": {"agree": 3, "disagree": 3}, "on_each_pair's_order": {"agree": 13, "disagree": 0, "too_close_to_tell": 2}, "mean_difference": 1.39, "mean_absolute_difference_as_percent_of_the_mean_size": 134.0, "mean_absolute_difference_in_changes_between_members_as_percent_of_their_mean_size": 23.3}, "B2GP-PLYP-D3(BJ) against ωB97M-V": {"on_each_member's_sign": {"agree": 5, "disagree": 1}, "on_each_pair's_order": {"agree": 10, "disagree": 4, "too_close_to_tell": 1}, "mean_difference": -0.05, "mean_absolute_difference_as_percent_of_the_mean_size": 54.9, "mean_absolute_difference_in_changes_between_members_as_percent_of_their_mean_size": 69.6}, "CCSD(T) against ωB97M-V": {"on_each_member's_sign": {"agree": 5, "disagree": 1}, "on_each_pair's_order": {"agree": 13, "disagree": 0, "too_close_to_tell": 2}, "mean_difference": 0.678, "mean_absolute_difference_as_percent_of_the_mean_size": 65.3, "mean_absolute_difference_in_changes_between_members_as_percent_of_their_mean_size": 10.7}}}]}